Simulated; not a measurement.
{"material": "R-3m Pt₂Te₃(0001) on C2/m Ni₃Sn₄(20-1)", "family": "joints between two conductors", "design": {"substrate": "Ni3Sn4", "film": "Pt2Te3", "fit": 1}, "method": "One abrupt interface between two stoichiometric slabs in vacuum, at 0 K, with the film strained to the substrate. Indices are on the axes of each space group's standard setting. Each crystal was relaxed beforehand in r²SCAN+rVV10 in VASP. The learned potential PET-MAD ranked its faces and endings, and with D3 chose the arrangement, and but for magnetic metals and some other magnets set the film's thinning and inner displacements and each slab's far face, which DFT holds as they are. r²SCAN+rVV10 in our DFT code (PAW, 480 eV, dipole correction) relaxed up to 6 Å on each side of the interface, and the same atoms of each slab alone, for up to three pairs of endings. The values are those of the pair with the highest work of separation less the cost of its two cuts, which is the potential's less what the bare slabs gain in DFT.", "check_against_measurements": {"summary": "The works were compared with published values for 30 pairs. The 6 pairs of solid elements, whose values rest on estimated surface energies, were 0.27 J/m² off (root mean square), but the 24 of a metal on a carbide, nitride or boride, mostly measured as liquid drops and then raised by 28% (the median by which the solid metals' calculated surface energies exceed their liquids' measured surface tensions), were 1.3 J/m² too high on average, and their differences hardly beat predicting none (1.15 against 1.26 J/m²). The work functions of 41 faces, nearly all of elements, were 0.31 eV off, and 0.11 eV too low on average. Works between other compounds, and the distance, are unchecked. About a fifth of the library was added after this comparison: most of its magnets, ordered alloys and semimetals, every crystal of over 24 atoms, and those with Pr, Nd or a noble gas.", "properties": {"work of separation": {"bar": "missed, with an error in a change of 1.18 J/m², against a bar of 0.45 and 1.44 for predicting no change", "least_change_taken_as_resolved": "1.45 J/m²"}, "contact potential": {"bar": "missed, with an error in a change of 0.41 eV, against a bar of 0.30 and 0.82 for predicting no change", "least_change_taken_as_resolved": "0.45 eV"}}}, "warnings": ["Nothing tests how far the two crystals would react in time, or whether this interface could be grown. Other faces, endings or oxygen contents can give very different values."], "substrate": {"formula": "Ni3Sn4", "space_group": "C2/m", "lattice_lengths_A": [12.135, 4.041, 5.201], "face": "(20-1)", "cells_in_the_ending": 1, "outer_planes_before_relaxing": "Sn, Ni at 0.3 Å, Ni at 0.7 Å, Ni at 1.2 Å", "on_the_relaxed_bare_face": "each element's outermost atom lies at a depth of 0.0 Å for Sn and 0.5 Å for Ni", "bare_work_function_eV": 4.43}, "film": {"formula": "Pt2Te3", "space_group": "R-3m", "lattice_lengths_A": [4.014, 4.014, 51.778], "face": "(0001)", "cells_in_the_ending": 1, "outer_planes_before_relaxing": "Te, Pt at 1.4 Å, Te at 2.7 Å", "on_the_relaxed_bare_face": "each element's outermost atom lies at a depth of 0.0 Å for Te and 1.4 Å for Pt", "note": "The lattice lengths are the unstrained crystal's, and the bare levels the strained film's.", "bare_work_function_eV": 4.63}, "fit": "4 cells of Pt₂Te₃(0001) on 2 of Ni₃Sn₄(20-1), with [1-210] along [010], in 55.6 Å² and 82 atoms; the film is strained by +0.7% and −1.0% in the plane and +0.5% along its normal", "values": {"work_of_separation_J_per_m2": 0.93, "shortest_distance_across_A": 2.54, "contact_potential_eV": 0.2}, "standard_errors": {}, "definitions": {"work_of_separation_J_per_m2": "The energy to part the interface into two relaxed slabs, with the film still strained.", "shortest_distance_across_A": "The shortest distance between an atom of the substrate and one of the film.", "contact_potential_eV": "The film's work function less the substrate's, on the bare faces that join."}, "search": ["the learned potential PET-MAD, with D3's dispersion, relaxed 48 placings of 3 pairs of endings, and has a work of separation of 1.12 J/m² for this one", "Ni₃Sn₄ ends, before relaxing and in one cell of its face, in Sn, Ni at 0.3 Å, Ni at 0.7 Å, Ni at 1.2 Å", "Pt₂Te₃ ends, before relaxing and in one cell of its face, in Te, Pt at 1.4 Å, Te at 2.7 Å"], "other_endings": ["in the same DFT with Ni₃Sn₄ ending in Sn, Sn at 1.3 Å, Ni at 1.7 Å, Ni at 2.1 Å (the cut goes through a plane of Sn₂, and leaves it partly filled, with Sn), which ranks 0.35 J/m² behind: contact potential +0.23 eV and work of separation 0.60 J/m², with a bare work function of 4.40 eV for Ni₃Sn₄ and Te–Sn nearest across (its joined cell's furthest atom, of Sn, moved 0.53 Å)", "in the same DFT with Ni₃Sn₄ ending in Sn₂, Sn at 1.6 Å, Ni at 1.9 Å, Ni at 2.4 Å, which ranks 0.41 J/m² behind: contact potential −0.09 eV and work of separation 0.54 J/m², with a bare work function of 4.72 eV for Ni₃Sn₄ and Te–Sn nearest across (its joined cell's furthest atom, of Sn, moved 0.43 Å)"], "bonding": "shortest distance across 2.54 Å (Te–Ni, the film's atom first); contacts within 1.17 times their covalent radii and 0.7 Å of both atoms' shortest: Te–Ni 7.2 per nm² at 2.54–2.69 Å, Te–Sn 7.2 per nm² at 3.01–3.19 Å", "structure": {"cell_A": [[4.041, 0.0, 0.0], [0.0, 13.759, 0.0], [0.0, 0.0, 43.2]], "symbols": "Sn Sn Sn Ni Ni Ni Sn Sn Sn Sn Ni Ni Ni Sn Sn Sn Sn Ni Ni Ni Sn Sn Sn Sn Ni Ni Ni Sn Sn Sn Sn Ni Ni Ni Sn Sn Sn Sn Ni Ni Ni Sn Te Pt Te Te Pt Pt Te Te Pt Te Te Pt Te Te Pt Pt Te Te Pt Te Te Pt Te Te Pt Pt Te Te Pt Te Te Pt Te Te Pt Pt Te Te Pt Te", "substrate_atoms": 42, "positions_from_the_learned_potential_A": [[2.02, 2.36, 7.25], [4.04, 4.74, 7.47], [2.02, 6.81, 8.83], [2.02, 4.16, 9.23], [2.02, 1.39, 9.59], [0.0, 5.6, 10.08], [0.0, 2.89, 10.22], [2.02, 5.07, 11.68], [2.02, 0.52, 11.95], [4.04, 2.7, 13.25], [2.02, 6.85, 13.59], [2.02, 4.15, 14.0], [2.03, 1.4, 14.43], [4.04, 5.59, 14.82], [0.04, 0.83, 16.09], [2.1, 3.25, 16.27], [0.03, 5.36, 17.89], [0.12, 2.7, 17.82], [0.09, 0.0, 18.57], [2.11, 4.09, 18.74], [2.15, 1.55, 18.89], [4.04, 9.24, 7.25], [2.02, 11.62, 7.47], [4.04, 13.69, 8.83], [0.0, 11.04, 9.23], [0.0, 8.27, 9.59], [2.02, 12.48, 10.08], [2.02, 9.77, 10.22], [0.0, 11.95, 11.68], [4.04, 7.4, 11.95], [2.02, 9.58, 13.25], [4.04, 13.73, 13.59], [0.0, 11.03, 14.0], [4.03, 8.28, 14.43], [2.02, 12.47, 14.82], [1.98, 7.71, 16.09], [3.96, 10.13, 16.27], [2.0, 12.24, 17.89], [1.91, 9.58, 17.82], [1.94, 6.88, 18.57], [3.95, 10.97, 18.74], [3.92, 8.42, 18.9], [1.03, 7.18, 35.95], [3.05, 8.31, 34.55], [1.03, 9.44, 33.17], [1.04, 7.15, 30.46], [3.06, 8.28, 29.26], [3.06, 5.97, 27.78], [1.03, 7.1, 26.57], [3.16, 8.26, 23.93], [1.14, 9.38, 22.52], [1.23, 7.02, 21.15], [3.05, 3.74, 35.95], [1.03, 4.87, 34.55], [3.05, 6.0, 33.17], [3.06, 3.71, 30.46], [1.04, 4.84, 29.26], [1.04, 2.53, 27.78], [3.05, 3.66, 26.57], [1.11, 4.77, 23.96], [3.18, 5.92, 22.6], [2.88, 3.69, 21.12], [1.03, 0.3, 35.95], [3.05, 1.43, 34.55], [1.03, 2.56, 33.17], [1.04, 0.27, 30.46], [3.06, 1.4, 29.26], [3.06, 12.85, 27.78], [1.03, 0.22, 26.57], [2.92, 1.38, 23.93], [0.9, 2.5, 22.52], [0.81, 0.14, 21.16], [3.05, 10.61, 35.95], [1.03, 11.75, 34.55], [3.05, 12.88, 33.17], [3.06, 10.58, 30.46], [1.04, 11.72, 29.26], [1.04, 9.41, 27.78], [3.05, 10.54, 26.57], [0.92, 11.65, 23.96], [2.9, 12.8, 22.6], [3.2, 10.57, 21.12]], "relaxed_positions_A": [[2.02, 2.36, 7.25], [4.04, 4.74, 7.47], [2.02, 6.81, 8.83], [2.02, 4.16, 9.23], [2.02, 1.39, 9.59], [0.0, 5.6, 10.08], [0.0, 2.89, 10.22], [2.02, 5.07, 11.68], [2.02, 0.52, 11.95], [4.04, 2.7, 13.25], [2.02, 6.85, 13.59], [2.02, 4.15, 14.0], [2.03, 1.42, 14.39], [4.04, 5.61, 14.86], [0.04, 0.86, 16.08], [2.12, 3.26, 16.28], [0.04, 5.35, 17.93], [0.14, 2.68, 17.83], [0.08, 0.01, 18.59], [2.12, 4.1, 18.77], [2.15, 1.55, 18.89], [4.04, 9.24, 7.25], [2.02, 11.62, 7.47], [4.04, 13.69, 8.83], [0.0, 11.04, 9.23], [0.0, 8.27, 9.59], [2.02, 12.48, 10.08], [2.02, 9.77, 10.22], [0.0, 11.95, 11.68], [4.04, 7.4, 11.95], [2.02, 9.58, 13.25], [4.04, 13.73, 13.59], [0.0, 11.03, 14.0], [4.03, 8.3, 14.39], [2.02, 12.49, 14.86], [1.98, 7.74, 16.08], [3.95, 10.14, 16.28], [1.99, 12.23, 17.93], [1.89, 9.56, 17.83], [1.95, 6.88, 18.59], [3.94, 10.98, 18.77], [3.92, 8.43, 18.89], [1.01, 7.11, 35.99], [3.03, 8.24, 34.59], [1.01, 9.37, 33.21], [1.02, 7.08, 30.51], [3.04, 8.21, 29.3], [3.04, 5.9, 27.82], [1.01, 7.03, 26.61], [3.16, 8.24, 23.94], [1.13, 9.37, 22.54], [1.22, 7.0, 21.18], [3.03, 3.67, 35.99], [1.01, 4.8, 34.59], [3.03, 5.93, 33.21], [3.04, 3.64, 30.51], [1.02, 4.77, 29.3], [1.02, 2.46, 27.82], [3.04, 3.59, 26.61], [1.09, 4.76, 23.98], [3.16, 5.9, 22.61], [2.89, 3.67, 21.15], [1.01, 0.23, 35.99], [3.03, 1.36, 34.59], [1.01, 2.49, 33.21], [1.02, 0.2, 30.51], [3.04, 1.33, 29.3], [3.04, 12.78, 27.82], [1.01, 0.15, 26.61], [2.91, 1.37, 23.94], [0.9, 2.48, 22.54], [0.82, 0.12, 21.18], [3.03, 10.55, 35.99], [1.01, 11.68, 34.59], [3.03, 12.81, 33.21], [3.04, 10.52, 30.51], [1.02, 11.65, 29.3], [1.02, 9.34, 27.82], [3.04, 10.47, 26.61], [0.94, 11.64, 23.98], [2.92, 12.78, 22.61], [3.18, 10.55, 21.15]], "largest_force_eV_per_A": 0.015}, "run_times": ["structure search with the learned potential PET-MAD and D3 (82 atoms): 142 s on 16 vCPUs (AMD EPYC).", "r²SCAN+rVV10 relaxation of a slab in our DFT code, 7 runs (40 to 82 atoms): 45 to 288 s each on 16 vCPUs (AMD EPYC).", "r²SCAN+rVV10 single point of a slab in our DFT code, 7 runs (40 to 82 atoms): 29 to 205 s each on 16 vCPUs (AMD EPYC)."]}